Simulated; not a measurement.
{"material": "amorphous Sb₂₄S₂₈Te₂₆Se₂₂", "family": "infrared chalcogenide glasses", "design": {"base": "S", "second": "Te", "second_percent": 26, "third": "Sb", "third_percent": 24, "fourth": "Se", "fourth_percent": 22}, "nominal_atomic_percent": {"S": 28.0, "Sb": 24.0, "Se": 22.0, "Te": 26.0}, "method": "One cell of this glass. A learned potential (a NEP) made a melt of about 100 atoms at 1400 K. The DFT code then cooled it on r²SCAN+rVV10's own forces, from 1200 to 300 K at 14 K/ps under 0.3 GPa, at Γ, with large-core PAW datasets, a cutoff of 300 eV, a smearing of 0.15 eV, steps of 7 fs and a loose convergence of the electrons. It then relaxed the atoms and the volume at 0 K, with its usual datasets. One cell's values scatter about the glass's. The load was chosen to bring six trial glasses near their measured densities when a learned potential cooled them. So fast a quench leaves more disorder than a real glass has, and the composition may really crystallise or unmix. The DFT code calculated the cells in r²SCAN+rVV10 at Γ, without spin. A cell counts as relaxed if no force is over 0.15 eV/Å. A learned potential proposes how the ions follow a strain or a field, and directions in which it slides are pinned. That can leave one cell's modulus a fifth too high. The moduli are Voigt's averages, an upper bound. Neighbours are counted within 0.4 Å of the sum of their covalent radii but not across four-membered rings, and their means are over the atoms. The mean bond length averages each kind of bond's median. The formation energy is from the elements' crystals, in the same build and at the same cutoff but on their own k-meshes, with no correction. The electrons' responses are plain r²SCAN's. ε∞ and the Born charges are by perturbation theory, on a shifted 2×2×2 mesh. The spectrum is the DFT code's, of independent electrons on a 2×2×2 mesh, with the empty bands raised by HSE06's shift. Tauc's line is fitted where α is 100,000 to 400,000 per cm. The index is at 1550 nm, from that spectrum alone. The index leaves out the defects' absorption, below the Tauc gap or under 0.25 eV in r²SCAN. From that cut up to the foot of the range of Tauc's fit, or to 0.2 eV above the cut if that is higher, ε₂ is capped by a curve of Tauc's form, (1 − cut/E)², which is scaled to meet the spectrum there, so that ε₂ falls to zero with no step. That shape is a choice. The cut, and the share of ε₂ that the cap keeps, are the whole glass's. A nearly gapless cell's index can be a fifth from the others'. In plain r²SCAN this cell's gap is 1.10 eV at Γ, but 0.95 eV on the spectrum's mesh, so a gap at Γ overstates its band gap.", "check_against_measurements": "None of these values has been checked against measurements.", "atoms_in_the_cell": {"S": 28, "Sb": 24, "Se": 22, "Te": 26}, "density_g_per_cm3": 4.678, "youngs_modulus_gpa": null, "mean_coordination": 2.3, "mean_bond_length_angstrom": 2.571, "formation_energy_ev_per_atom": -0.065, "static_dielectric_constant": 19.389, "refractive_index": 3.165, "tauc_gap_ev": 1.172, "bulk_modulus_gpa": null, "shear_modulus_gpa": null, "electronic_dielectric_constant": 9.911, "hse06_gap_between_levels_at_gamma_ev": 1.518, "failures": [], "structure_relaxed_by_dft": {"cubic_cell_side_angstrom": 14.659, "positions_angstrom": {"S": [[13.292, 3.55, 5.646], [3.472, 10.436, 8.504], [3.26, 3.678, 12.988], [12.783, 5.981, 14.652], [11.858, 12.191, 0.728], [8.416, 5.122, 8.908], [1.724, 7.869, 6.55], [2.232, 14.342, 9.09], [0.109, 11.465, 7.835], [9.088, 10.016, 0.754], [5.518, 12.234, 10.605], [13.242, 0.867, 7.656], [4.0, 0.248, 8.12], [6.54, 4.439, 14.366], [12.444, 9.013, 2.42], [14.199, 13.379, 10.45], [8.56, 6.495, 7.346], [9.862, 4.03, 14.451], [3.215, 5.082, 1.352], [7.59, 1.266, 0.669], [8.038, 1.836, 11.899], [11.563, 7.018, 9.286], [3.635, 9.722, 12.426], [11.074, 5.63, 3.399], [12.897, 9.167, 13.818], [1.2, 14.431, 5.651], [0.86, 2.37, 10.633], [8.134, 13.034, 13.112]], "Sb": [[13.092, 4.177, 3.306], [9.234, 0.557, 13.697], [13.143, 10.97, 12.092], [8.886, 4.284, 12.126], [2.075, 3.048, 0.567], [13.619, 9.392, 8.685], [3.18, 11.555, 10.711], [13.593, 14.568, 12.718], [3.836, 6.871, 7.486], [12.663, 7.166, 12.458], [12.444, 13.331, 8.767], [14.175, 11.796, 1.283], [10.268, 3.435, 8.656], [11.972, 7.653, 4.443], [9.405, 13.455, 5.49], [5.43, 0.836, 10.077], [1.035, 1.28, 7.6], [5.902, 10.575, 8.696], [10.685, 10.718, 2.542], [5.916, 2.141, 13.717], [9.508, 8.294, 8.834], [3.254, 4.527, 4.116], [13.601, 0.303, 4.893], [4.432, 5.635, 13.873]], "Se": [[3.207, 4.333, 7.024], [4.936, 3.415, 10.279], [14.613, 6.432, 3.566], [11.56, 10.51, 9.887], [2.326, 11.476, 3.028], [8.705, 13.495, 3.001], [10.687, 14.505, 10.389], [7.395, 0.985, 8.31], [12.63, 12.446, 4.913], [5.356, 2.992, 3.968], [12.057, 3.943, 14.246], [13.445, 1.121, 0.831], [11.186, 3.747, 11.07], [0.33, 9.541, 10.929], [1.205, 1.186, 12.426], [10.169, 1.32, 5.72], [1.557, 2.777, 3.408], [14.611, 4.322, 11.375], [5.666, 9.098, 6.054], [2.912, 10.8, 0.758], [6.158, 8.257, 10.116], [0.482, 12.656, 13.633]], "Te": [[0.403, 5.824, 6.043], [5.994, 9.316, 12.43], [4.151, 13.737, 13.995], [9.983, 2.367, 3.403], [9.208, 8.557, 4.683], [3.08, 6.873, 10.186], [6.626, 13.297, 6.245], [10.209, 10.143, 6.773], [9.779, 7.489, 12.38], [9.597, 7.689, 0.461], [6.446, 12.424, 0.039], [0.568, 5.869, 9.512], [4.157, 1.126, 1.307], [12.061, 5.32, 7.508], [0.364, 14.372, 2.231], [6.311, 10.994, 4.526], [2.182, 8.372, 1.186], [4.207, 12.827, 4.039], [8.729, 13.561, 9.084], [3.948, 8.165, 3.287], [14.57, 10.924, 5.509], [7.877, 6.084, 2.687], [6.79, 4.898, 4.917], [10.907, 0.082, 2.096], [5.683, 4.157, 7.963], [6.019, 7.821, 1.478]]}}, "notes_on_the_results": {"why_null": "Values of youngs_modulus_gpa, bulk_modulus_gpa and shear_modulus_gpa that aren't known to be sound are left out."}, "run_times": ["melt and quench on a learned NEP in LAMMPS, and an anneal on PET-MAD-S 1.6, of which only 4 hot melts are used here, 6 runs (100 atoms): 879 to 1,365 s each on 4 vCPUs (AMD EPYC).", "r²SCAN+rVV10 dynamics in the DFT code, for one of a quench's four stages, 16 runs (100 atoms): 274 to 448 s each on one H100.", "r²SCAN+rVV10 relaxation, 4 runs (100 atoms): 95 to 429 s each on 8 vCPUs (AMD EPYC, Intel Xeon).", "r²SCAN optical spectrum and HSE06 levels in the DFT code, 4 runs (100 atoms): 304 to 471 s each on 16 vCPUs (Intel Xeon).", "r²SCAN+rVV10 elastic constants in the DFT code, with the ions' moves proposed by the learned potential PET-MAD-S 1.6, 4 runs (100 atoms): 292 to 621 s each on 16 vCPUs (AMD EPYC, Intel Xeon).", "r²SCAN response to a field in the DFT code, 4 runs (100 atoms): 24 to 26 s each on one H100.", "r²SCAN+rVV10 force constants in the DFT code, along moves proposed by the learned potential PET-MAD-S 1.6, 4 runs (100 atoms): 129 to 336 s each on 16 vCPUs (AMD EPYC, Intel Xeon)."]}